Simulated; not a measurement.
{"material": "Cu₁₀Sn₃", "family": "alloyed compounds of solder joints and wire bonds", "design": {"compound": "Cu10Sn3", "pad_additive": "none", "pad_percent": 40, "solder_additive": "none", "solder_percent": 30}, "formula": "Cu10Sn3", "started_from": "a measured structure of the plain compound (Brandon et al., Acta Crystallographica B 31, 774, 1975; Crystallography Open Database 2106488)", "space_group_of_that_start": "P6_3", "method": "r²SCAN, at 0 K, with the cell and atoms relaxed and without spin–orbit coupling", "check_against_measurements": {"summary": "For plain compounds the change of volume passed its check against diffraction, where differences between two missed by 1.6 percentage points (root mean square, 106 crystals), or 2.1 for those of Fe and Co (19). So did an additive's effect on it in alloys without Fe or Co, missing by 0.8 in 10 series. The heat was compared with calorimetry on 52 crystals, and on 11 additions, whose effects it missed by 3.7 kJ for each mole of atoms, against a bar of 2.5, and the energy above rivals is unchecked.", "properties": {"change of volume": {"bar": "missed, with an error in an additive's effect of 1.01 percentage points in alloys with Fe or Co, the only ones that missed, against a bar of 1 and 1.7 for predicting no change", "least_change_taken_as_resolved": "2.2 percentage points"}, "heat of reaction": {"bar": "missed, with an error in a change of 11 kJ for each mole of atoms, against a bar of 8 and 27 for predicting no change", "least_change_taken_as_resolved": "11.1 kJ/mol of atoms"}}}, "warnings": "The compound is in the lowest of the ordered structures that were tried, which isn't always the one that is known, and it may form only when hot or under pressure. Most measured compounds of Cu, Ni, Fe and Co give out more heat than is calculated, so a positive heat needn't mean that one doesn't form. The rivals are the elements and a list of binary compounds, calculated in the same way, with no solid solutions or ternary compounds. Phonons aren't tested.", "volume_change_on_forming_from_the_solid_elements_percent": -8.57, "heat_of_formation_kJ_per_mole_of_atoms": 0.19, "energy_above_its_rivals_kJ_per_mole_of_atoms": 2.5, "rivals_lowest_mixture_by_shares_of_the_atoms": {"Cu": 0.538, "CuSn": 0.462}, "largest_move_of_an_atom_on_relaxing_angstrom": 0.15, "largest_strain_of_the_cells_shape_percent": 0.6, "passes_the_test_of_stability": true, "test_of_stability": "On relaxing, no atom moves by over 0.6 Å and the cell's shape strains by at most 12%. The crystal also lies at most 5 kJ for each mole of atoms above its rivals, or, if the compound without additives already lies above its own rivals, at most 5 kJ more than that.", "volume_cubic_angstrom_per_atom": 13.862, "density_g_per_cm3": 9.137, "structure_before_relaxing": {"cell_angstrom": [[7.33, 0.0, 0.0], [-3.665, 6.348, 0.0], [0.0, 0.0, 7.864]], "symbols": ["Cu", "Cu", "Cu", "Cu", "Cu", "Cu", "Cu", "Cu", "Cu", "Cu", "Cu", "Cu", "Cu", "Cu", "Cu", "Cu", "Cu", "Cu", "Cu", "Cu", "Sn", "Sn", "Sn", "Sn", "Sn", "Sn"], "fractional_positions": [[0.0, 0.0, 0.0], [0.0, 0.0, 0.5], [0.33333, 0.66667, 0.0677], [0.66667, 0.33333, 0.5677], [0.33333, 0.66667, 0.404], [0.66667, 0.33333, 0.904], [0.33333, 0.66667, 0.7327], [0.66667, 0.33333, 0.2327], [0.0179, 0.3528, 0.5622], [0.6651, 0.0179, 0.0622], [0.6472, 0.6651, 0.5622], [0.9821, 0.6472, 0.0622], [0.3349, 0.9821, 0.5622], [0.3528, 0.3349, 0.0622], [0.035, 0.3574, 0.8946], [0.6776, 0.035, 0.3946], [0.6426, 0.6776, 0.8946], [0.965, 0.6426, 0.3946], [0.3224, 0.965, 0.8946], [0.3574, 0.3224, 0.3946], [0.02, 0.32, 0.2277], [0.7, 0.02, 0.7277], [0.68, 0.7, 0.2277], [0.98, 0.68, 0.7277], [0.3, 0.98, 0.2277], [0.32, 0.3, 0.7277]]}, "structure_after_relaxing": {"cell_angstrom": [[7.2722, 0.0, -0.0], [-3.6361, 6.2979, -0.0], [-0.0, 0.0, 7.8692]], "symbols": ["Cu", "Cu", "Cu", "Cu", "Cu", "Cu", "Cu", "Cu", "Cu", "Cu", "Cu", "Cu", "Cu", "Cu", "Cu", "Cu", "Cu", "Cu", "Cu", "Cu", "Sn", "Sn", "Sn", "Sn", "Sn", "Sn"], "fractional_positions": [[-0.0, 0.0, -0.0186], [-0.0, 0.0, 0.4814], [0.33333, 0.66667, 0.05821], [0.66667, 0.33333, 0.55821], [0.33333, 0.66667, 0.40454], [0.66667, 0.33333, 0.90454], [0.33333, 0.66667, 0.73136], [0.66667, 0.33333, 0.23136], [0.02752, 0.35696, 0.56492], [0.67056, 0.02752, 0.06492], [0.64304, 0.67056, 0.56492], [0.97248, 0.64304, 0.06492], [0.32944, 0.97248, 0.56492], [0.35696, 0.32944, 0.06492], [0.02754, 0.35699, 0.89782], [0.67055, 0.02754, 0.39782], [0.64301, 0.67055, 0.89782], [0.97246, 0.64301, 0.39782], [0.32945, 0.97246, 0.89782], [0.35699, 0.32945, 0.39782], [0.02248, 0.3173, 0.23139], [0.70518, 0.02248, 0.73139], [0.6827, 0.70518, 0.23139], [0.97752, 0.6827, 0.73139], [0.29482, 0.97752, 0.23139], [0.3173, 0.29482, 0.73139]]}, "unused_percentage": "Where the design's additive is \"none\", nothing is added, and the percentage beside it has no effect.", "run_times": ["r²SCAN relaxation of the cell, 2 runs (26 atoms): 148 to 208 s each on 16 vCPUs (AMD EPYC).", "r²SCAN bands in the DFT code (26 atoms): 52 s on 16 vCPUs (AMD EPYC)."]}